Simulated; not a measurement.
{"formula": "CaGa2O4", "space_group": "Pna2_1", "property": "relaxed structure and ground state", "method": {"name": "r²SCAN", "program": "dft", "in_general": "The crystal is relaxed with density functional theory in a plane-wave PAW code, using r²SCAN, a meta-GGA functional, with spin. DFT starts from a learned potential's guess (PET-MAD or PET-OMat) where that lies near the starting structure, and from the starting structure too where the guess goes far. A few collinear magnetic orders are tried wherever a moment survives, and the relaxation keeps the starting symmetry unless such an order lowers it. All this is at 0 K, for perfectly ordered crystals, without zero-point energy, spin–orbit coupling, a Hubbard U or long-range dispersion forces."}, "values": {"volume_Å3_per_atom": 13.02, "density_g_per_cm3": 4.44, "formation_energy_eV_per_atom": -2.459, "cohesive_energy_eV_per_atom": 5.19, "band_gap_eV": 3.77, "least_direct_gap_eV": 3.77, "magnetic_order": "none"}, "structure": {"cell": {"a": 10.329, "b": 7.727, "c": 9.133}, "sites": [["Ca", "4a", 0.1144, 0.0027, 0], ["Ca", "4a", 0.1796, 0.4933, 0.0482], ["Ga", "4a", 0.094, 0.6853, 0.6717], ["Ga", "4a", 0.1166, 0.2838, 0.6729], ["Ga", "4a", 0.129, 0.6917, 0.3448], ["Ga", "4a", 0.1517, 0.2399, 0.3458], ["O", "4a", 0.0314, 0.4764, 0.6081], ["O", "4a", 0.0423, 0.2404, 0.8529], ["O", "4a", 0.047, 0.1729, 0.1944], ["O", "4a", 0.0921, 0.1338, 0.5157], ["O", "4a", 0.1798, 0.6578, 0.8443], ["O", "4a", 0.1974, 0.4706, 0.3193], ["O", "4a", 0.2058, 0.7455, 0.5223], ["O", "4a", 0.2037, 0.7946, 0.1789]], "relaxed_in": "r²SCAN", "starting_structure": "a measured one from the Crystallography Open Database", "before_relaxation": {"space_group": "Pna2_1", "cell": {"a": 10.189, "b": 7.725, "c": 9.032}, "sites": [["Ca", "4a", 0.114, 0.0009, 0], ["Ca", "4a", 0.1777, 0.4919, 0.0477], ["Ga", "4a", 0.094, 0.6867, 0.671], ["Ga", "4a", 0.1174, 0.2848, 0.6718], ["Ga", "4a", 0.1286, 0.6914, 0.3439], ["Ga", "4a", 0.1521, 0.2415, 0.3446], ["O", "4a", 0.031, 0.482, 0.6108], ["O", "4a", 0.045, 0.238, 0.8538], ["O", "4a", 0.048, 0.169, 0.1938], ["O", "4a", 0.094, 0.131, 0.5188], ["O", "4a", 0.179, 0.668, 0.8458], ["O", "4a", 0.196, 0.473, 0.3218], ["O", "4a", 0.202, 0.76, 0.5228], ["O", "4a", 0.203, 0.791, 0.1788]]}}, "measured": ["Measured at an unlisted temperature: a = 10.189 Å, b = 7.725 Å and c = 9.032 Å (Zeitschrift für anorganische und allgemeine Chemie, 1973; COD 2002270). The relaxed volume is 2.5% larger. In the measured cell, the relaxed fractional coordinates put every atom within 0.12 Å of its measured place."], "notes_on_the_results": {"notes": ["Relaxed CaGa₂O₄: space group Pna2_1, 56 atoms in the primitive cell, 13.02 Å³ per atom, 4.44 g/cm³", "Neighbours: Ca1 has 7 O (6 at 2.32 to 2.65 and 1 at 3.10 Å) [1 more O at 3.52 Å]. Ca2 has 7 O (6 at 2.26 to 2.63 and 1 at 3.00 Å) [1 more O at 3.13 Å]. Ga1, Ga2 and Ga4 have 4 O at 1.82 to 1.86 Å [GaO₄, with angles of 95 to 128°]. Ga3 has 4 O (2 at 1.85, 1 at 1.86 and 1 at 1.88 Å) [GaO₄ tetrahedron, angles 98 to 129°]. O1 and O3 have 2 Ga at 1.83 Å (113 to 116° apart) and 1 Ca at 2.26 to 2.32 Å. O2 and O5 have 2 Ga at 1.82 to 1.85 Å (108 to 115° apart) and 2 Ca (1 at 2.26 to 2.39 and 1 at 3.00 to 3.10 Å). O4 and O8 have 2 Ga at 1.86 to 1.88 Å (109 to 115° apart) and 2 Ca at 2.38 to 2.63 Å. O6 has 2 Ga at 1.86 Å (140° apart) and 2 Ca at 2.49 and 2.56 Å. O7 has 2 Ga at 1.85 Å (109° apart) and 2 Ca at 2.26 and 2.65 Å. The shortest Ga–Ga distance is 2.99 Å, Ca–Ga 3.16 Å and Ca–Ca 3.88 Å.", "Formation energy: −2.459 eV per atom, from fcc Ca (space group Fm-3m), α-Ga (space group Cmce) and O₂ molecules.", "Magnetism: no moments survive from a start with parallel spins.", "Band gap (r²SCAN): 3.77 eV, direct, at Γ. The valence bands are as high at the zone-boundary point k = (0, 0, 0.5), to within 0.01 eV. Here k is in the reciprocal axes of the conventional cell."]}, "run_times": {"this_calculation": ["The learned potential PET-MAD, first guess at the structure, which DFT may not use (56 atoms): 25 s on 4 vCPUs (AMD EPYC).", "r²SCAN single point, 2 runs (56 atoms): 74 s (48 k-points) and 93 s (3×3×3 k-mesh, spin-polarised) on 4 vCPUs (AMD EPYC 9R45).", "r²SCAN relaxation (56 atoms, 3×3×3 k-mesh, 5 steps): 4 s on one H100 GPU.", "r²SCAN single point with band energies (56 atoms, 3×3×3 k-mesh, bands at 47 k-points): 50 s on 16 vCPUs (AMD EPYC).", "r²SCAN single point with band energies (56 atoms, 3×3×3 k-mesh, bands at 8 k-points): 93 s on 4 vCPUs (Intel Xeon Platinum 8488C).", "Together these used 32 vCPU-minutes and 4 s of an H100."]}}